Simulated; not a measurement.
{"step": "SiCl2OC(CH3)(CHC(CH3)(O))* → acac* + SiCl2*", "abbreviations": {"acac": "acetylacetonate, C5H7O2"}, "face": "CoSi(100)", "about": "Part of a network of reactions for the thermal atomic layer deposition of CoSi on itself. The slab was cut from the crystal at rev-vdW-DF2's lattice (a = 4.419 Å), and is 7.5 Å thick, with its lowest 50% of atoms held and Co and Si outermost. In rev-vdW-DF2 it had the lowest surface energy, by only 1 to 3%, of 29 endings of 6 low-index faces that aren't polar, each in its smallest cell, at chemical potentials midway between those of the film's equilibria with its two neighbouring solids. In rev-vdW-DF2's tests of this slab with Cl, CO and an adatom, a finer k-mesh than the energies' moved an energy of adsorption by up to 0.008 eV (0.5%), a wider cell (where the site was the same) by 0.005 eV (0.3%), and more held layers by 0.01 eV (0.7%), where the percentages are of those energies' mean size. The clean slab has no moment in rev-vdW-DF2, but r²SCAN+rVV10 has a magnetic state that is 20 meV an atom lower, which isn't used.", "method": "Plane-wave PAW DFT in our DFT code. rev-vdW-DF2 made the structures and vibrations, from starts that learned potentials proposed, and r²SCAN+rVV10, optB88-vdW and RPBE are single points on those structures. optB88-vdW is close kin to rev-vdW-DF2, so their agreement shows little, and RPBE has no dispersion, so it binds large fragments too weakly. A star marks what is adsorbed. Each fragment is alone in its cell on a clean face, where a film that grows is crowded and rough. Energies are electronic, with no zero-point energy unless they say so. The slab is Co64Si64, with its lowest 64 atoms held, in a cell of 1.56 nm² by 25 Å, with a dipole correction. Its k-mesh is 2×2 shifted for structures and 2×2 shifted for energies, which are extrapolated from a Gaussian smearing of 0.2 eV. Each energy had a search for lower electronic states. rev-vdW-DF2's also tested for a magnet, and the other methods have spin only where it found one. Wavenumbers are with the slab held still, so by the reduced mass the stretch of a bond to one of its atoms is too low, by up to about half where that atom is much the lighter. Reactants and products are each at their lowest found, and apart, from runs that aren't among those timed here. Atoms count as bonded within 1.22 times the sum of their covalent radii plus 0.1 Å, and hollows of different stacking aren't told apart.", "search": "The learned potential PET-MAD began 18 scans and 40 guesses with the bonds half made, and refined the lowest, which it also tried at 24 other places. Another learned potential climbed from 32 copies of the lowest tops. DFT tried 3 of the lowest paths, and a lower one may exist. Moves between sites and conformers are taken to be faster than the step. One calculator jumped between all these structures, which is the likely cause of any warning on its trajectory's energy.", "known_errors": ["Against 15 barriers of small molecules on Ru, Rh, Ir and NiAl, derived from measurements (three are those of functionals that match molecular beams, one of them RPBE), the mean absolute error was 0.41 eV (46% of the mean size) in rev-vdW-DF2, 0.50 (55%) in r²SCAN+rVV10, 0.35 (39%) in optB88-vdW and 0.16 (18%) in RPBE. On average rev-vdW-DF2 put the 7 from the gas 0.56 eV (77%) too low, the 5 splittings on the surface 0.29 eV (31%) too low and the 3 recombinations 0.28 eV (22%) too high. In rev-vdW-DF2, 29 differences between them of over 0.2 eV (0.87 on average) were 58% off, and 86% had the right sign. So rev-vdW-DF2 missed our pass mark (0.2 eV and 25%, with differences under 50% off and 85% right in sign). RPBE met it. Trends between faces are barely tested. No measured case had a halogen, a precursor or a large ligand, or was on Mo or a silicide.", "A random 162 steps were searched again on PET-MAD alone, about three times as hard and from another seed. In rev-vdW-DF2 its top was over 0.1 eV lower (about 14% of a typical barrier) in 24, and that much higher in 11. Only 10 of the lower ones were converged saddles that lead to the products, and those were at most 0.5 eV lower.", "As a test of the program alone, VASP made r²SCAN+rVV10 single points on the same structures for 1099 steps of smaller fragments without spin. Its barriers differed from our DFT code's by a mean 0.004 eV (0.6% of their mean size), and by at most 0.03."], "outcome": "The top is a saddle that was converged on DFT's forces, with a negative curvature along its mode. DFT relaxations from its two sides gave the structures before and after it. Those could stop at 0.05 eV/Å, so either may be a shelf and no true minimum.", "top_above_the_reactants_eV": {"rev-vdW-DF2": 0.65, "r²SCAN+rVV10": 0.75, "optB88-vdW": 0.72, "RPBE": 0.74, "range": "0.10 eV, 14% of their mean size (0.10 eV without RPBE)"}, "reaction_energy_eV": {"rev-vdW-DF2": 0.63, "r²SCAN+rVV10": 0.59, "optB88-vdW": 0.8, "RPBE": 0.7, "range": "0.21 eV, 31% of their mean size (0.21 eV without RPBE)", "signs": "agree"}, "rates": {"about": "By transition-state theory, at kT/h over the highest in free energy of the top and the two sides, with no tunnelling, diffusion or count of equivalent paths. Where two fragments meet, a constant is per site, and is to be multiplied by both coverages. The adsorbate's atoms vibrate harmonically on a rigid slab, with imaginary modes and those under 50 cm⁻¹ raised to that, which understates the entropy of what is loosely bound.", "°C": [200, 300, 400], "forward": {"rev-vdW-DF2_zero_point_change_to_the_top_eV": -0.06, "rev-vdW-DF2_prefactor_over_the_top_at_300_°C_per_s": "1.1e+13", "log10_rate_constant_per_s": {"rev-vdW-DF2": [6.7, 7.8, 8.7], "r²SCAN+rVV10": [5.7, 7.0, 7.9], "optB88-vdW": [5.4, 7.0, 8.0], "RPBE": [5.8, 7.1, 8.0], "range": [1.3, 0.8, 0.8], "range_without_RPBE": [1.3, 0.8, 0.8]}}, "backward": {"rev-vdW-DF2_zero_point_change_to_the_top_eV": -0.01, "rev-vdW-DF2_prefactor_over_the_top_at_300_°C_per_s": "3.3e+12", "log10_rate_constant_per_s": {"rev-vdW-DF2": [12.4, 12.4, 12.5], "r²SCAN+rVV10": [10.9, 11.2, 11.4], "optB88-vdW": [13.0, 13.1, 13.1], "RPBE": [12.2, 12.3, 12.3], "range": [2.1, 1.9, 1.7], "range_without_RPBE": [2.1, 1.9, 1.7]}}}, "in_rev-vdW-DF2": {"apart": {"SiCl2OC(CH3)(CHC(CH3)(O))*": "C to 1 Co (×2); O to 1 Si; Si to 1 Co", "acac*": "O to 1 Si (×2); C to 1 Co (×2)", "SiCl2*": "Cl to 1 Co; Si to 2 Co and 1 Si"}, "along_the_path": {"before": {"eV_against_the_top_on_the_structures_mesh": -0.1, "parting_O14–Si15_Å": 1.85, "bonded": "O to 1 Si (×2); C to 1 Co (×2); Si to 1 Co and 1 Si; Cl to 1 Co"}, "top": {"eV_against_the_top_on_the_structures_mesh": 0.0, "parting_O14–Si15_Å": 2.38, "bonded": "O to 1 Si (×2); C to 1 Co (×2); Si to 1 Co and 1 Si; Cl to 1 Co"}, "after": {"eV_against_the_top_on_the_structures_mesh": -0.03, "parting_O14–Si15_Å": 2.92, "bonded": "O to 1 Si (×2); C to 1 Co (×2); Si to 1 Co and 1 Si; Cl to 1 Co"}}, "at_the_top": {"bonds_to_the_slab_Å": {"O6–Si(s)": [1.81], "C7–Co(s)": [2.11], "C9–Co(s)": [2.11], "O14–Si(s)": [1.73], "Si15–Co(s)": [2.13], "Si15–Si(s)": [2.85], "Cl17–Co(s)": [2.52]}, "own_bonds_Å": {"C1–C5": 1.49, "C5–O6": 1.34, "C5–C7": 1.41, "C7–C9": 1.45, "C9–C10": 1.51, "C9–O14": 1.43, "Si15–Cl16": 2.07, "Si15–Cl17": 2.2}, "bader_charge_e": -1.32, "bader_charges_e": {"C1": 0.02, "C5": 0.62, "O6": -1.29, "C7": -0.1, "C9": 0.32, "C10": 0.02, "O14": -1.32, "Si15": 1.57, "Cl16": -0.72, "Cl17": -0.68}, "work_function_eV": {"clean": 4.79, "with_it": 4.47}, "d_band_centre_of_the_bonded_atoms_when_clean_eV": -1.05, "largest_move_of_a_slab_atom_Å": 0.19, "wavenumbers_cm-1": "17i 51 69 73 101 109 121 129 136 163 168 202 224 238 261 309 320 358 365 385 415 474 542 552 582 627 775 838 881 941 982 989 994 1057 1177 1227 1298 1331 1337 1393 1398 1401 1415 1457 2813 2901 2941 2969 3045 3061 3061", "structure_Å": "C1 0.00 0.00 3.08; H2 -0.11 0.87 2.40; H3 1.03 -0.04 3.46; H4 -0.70 0.17 3.92; C5 -0.39 -1.24 2.36; O6 -1.65 -1.25 1.91; C7 0.51 -2.30 2.16; H8 1.53 -2.18 2.53; C9 0.07 -3.64 1.80; C10 -1.17 -4.23 2.42; H11 -0.90 -4.58 3.43; H12 -2.00 -3.51 2.49; H13 -1.51 -5.13 1.86; O14 1.10 -4.63 1.73; Si15 2.83 -6.25 1.96; Cl16 3.31 -5.85 3.94; Cl17 1.36 -7.87 2.28; Si(s) -1.71 -1.45 0.11; Co(s) 0.41 -2.48 0.06; Si(s) 1.48 -4.64 0.04; Co(s) 3.57 -5.75 0.03; Co(s) 0.52 -8.68 0.05"}}, "notes": ["Whatever has over nine atoms other than H is in a wider cell than the rest. Each energy is taken against its own cell's clean slab.", "In optB88-vdW the top lies below the reactants or the products, so the barrier is only the rise to the higher of those."], "run_times": ["a search for a fragment's poses with the learned potential PET-MAD (145 atoms): 1,549 s on 16 vCPUs (AMD EPYC).", "a search for a step's saddles with the learned potential PET-MAD (145 atoms): 3,031 s on 16 vCPUs (AMD EPYC).", "rev-vdW-DF2 search for a saddle and its ends in our DFT code, with the learned potential PET-MAD choosing the steps, 2 runs (145 atoms): 945 to 1,379 s each on 16 vCPUs (AMD EPYC).", "rev-vdW-DF2 relaxation of a slab in our DFT code (128 atoms): 64 s on 16 vCPUs (AMD EPYC).", "rev-vdW-DF2 single point on a slab in our DFT code, with a search for lower electronic states, 3 runs (128 to 145 atoms): 55 to 2,748 s each on 16 vCPUs (AMD EPYC).", "r²SCAN+rVV10 single point on a slab in our DFT code, with a search for lower electronic states, 2 runs (128 to 145 atoms): 196 to 368 s each on 16 vCPUs (AMD EPYC).", "optB88-vdW single point on a slab in our DFT code, with a search for lower electronic states, 2 runs (128 to 145 atoms): 63 to 101 s each on 16 vCPUs (AMD EPYC).", "RPBE single point on a slab in our DFT code, with a search for lower electronic states, 2 runs (128 to 145 atoms): 44 to 73 s each on 16 vCPUs (AMD EPYC).", "searches for saddles and their ends with a learned potential, and not DFT (145 atoms): 32 s on one shared H100.", "rev-vdW-DF2 force constants of an adsorbate by finite differences in our DFT code, 3 runs (145 atoms): 1,176 to 1,606 s each on 16 vCPUs (AMD EPYC)."]}